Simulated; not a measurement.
{"material": "amorphous SiO₂/largely crystalline HfO₂ with an oxide layer of 75% Ce and 25% Nb", "family": "dipole layers between amorphous silica and largely crystalline hafnia", "design": {"dopant": "Nb", "codopant": "Ce", "share": 75}, "added_cations_1e14_per_cm2": {"Ce": 5.44, "Nb": 1.81}, "method": "Learned potentials made this structure. NEP89 quenched the two films, and PET-MAD relaxed them, and then, with every mass set to 25 u, melted the middle of the stack at 5000 K, held it at 3200 K for 4.5 ps, cooled it to 1400 K in 9 ps and then to 100 K, and relaxed it. r²SCAN at 500 eV (PAW, Γ point, dipole correction) then relaxed it for up to 12 steps, towards 0.12 eV/Å. Atoms tagged 0 stayed where the potentials put them, and those tagged 2 moved as one body. The undoped stacks' and crystalline oxides' values were calculated beforehand in the DFT code, with the same PAW files. A threshold shift is the vacuum step of a blank, which is the same stack with a layer of HfO₂, less this stack's.", "check_against_measurements": "This method missed its check: for six elements, differences between mean shifts were 0.32 V off, where 0.25 was allowed and predicting no change gives 0.44. That supports a large change's direction, and not its size. The other quantities are unchecked. No measured shift was compared for Ce. No measured shift was compared for Nb.", "limits": "There is no silicon channel, gate metal or fixed charge, and the layer was put at the interface by hand. The potentials have no explicit long-range electrostatics. PET-MAD's energies favour large dipoles more than r²SCAN's do, so it probably exaggerates differences between layers. The slab's free faces can set its gap. The melt's height is fixed by an assumed volume for each oxide, which the added thickness mostly repeats.", "note": "This is one small glass. Its step scatters from glass to glass by 0.6 to 1.2 V, depending on the layer, so only the mean of many is a prediction. A state's shares are as the DFT code divides it among the atoms, and another division would give other shares.", "zero_of_the_shifts": "The blank only adds HfO₂ to HfO₂, which should shift nothing, yet its vacuum step lies 0.26 ± 0.05 V from that of the stack with no layer, for an unknown cause. So the zero of these shifts is unsure by about that much, and those from the blank were mostly more negative than the measured ones.", "threshold_shift_of_all_cells_V": {"mean": -0.548, "standard_error": 0.058, "cells": 121, "mean_from_the_stack_with_no_layer": -0.285}, "r2SCAN": {"vacuum_step_hafnia_less_silica_eV": -0.133, "slab_gap_eV": 1.416, "highest_filled_state_shares": {"Si": 0.0, "O": 0.95, "Hf": 0.04, "Ce": 0.0, "Nb": 0.0}, "lowest_empty_state_shares": {"Si": 0.0, "O": 0.04, "Hf": 0.0, "Ce": 0.96, "Nb": 0.0}, "threshold_shift_V": -1.286, "largest_force_left_eV_per_angstrom": 0.06, "dopants": {"Ce": {"effective_coordination_number": 4.86, "oxygen_bond_angstrom": 2.203, "share_of_its_oxygens_on_Si": 0.42, "share_of_its_oxygens_on_Hf": 0.46}, "Nb": {"effective_coordination_number": 5.54, "oxygen_bond_angstrom": 1.986, "share_of_its_oxygens_on_Si": 0.15, "share_of_its_oxygens_on_Hf": 0.69}}, "Si_O_Si_bridges": 42, "oxygens_on_one_Si": 12, "O_O_bonds": 0}, "structure_from_the_learned_potentials": {"cell_angstrom": [10.5, 10.5, 29.0], "elements": "Si O O Si Si Si Si O O Si Si O Si O O O O O O Si O O Si O O O O Si O Si O Si O O O O O O Si O O O Si O Si O Si Si O Si O Si Si O O Si O O O O O O O Si O Si O O O O O O O O O Hf Hf Hf O O O Hf O Hf O Hf O Hf Hf Hf O O O Hf O O Hf Hf O O Hf Hf O O O Hf O O Hf O O Hf O O O O O Hf Hf O O Hf O O Hf O O Hf Hf O O O O O O O O O O O Hf O O O O O Ce O Nb Ce O O Ce O O O O O O O Ce O O O Ce O Nb Ce O", "tags": "0001100000110101011101100110010111110111010011111000110111100100101010101212122222122221221121121121212111221112112121221122122221112112112111221111111111111111111111111", "positions_angstrom": [[0.76, 0.581, 5.701], [4.452, 4.374, 7.866], [8.65, 3.185, 6.59], [2.145, 0.182, 12.305], [9.684, 4.75, 10.382], [4.683, 7.5, 6.4], [5.706, 1.906, 5.793], [0.191, 9.733, 6.407], [2.17, 0.05, 5.048], [8.631, 1.666, 6.0], [6.341, 5.992, 13.012], [4.364, 7.841, 10.389], [9.533, 9.768, 7.55], [9.594, 3.591, 14.288], [4.379, 6.017, 5.787], [9.017, 3.793, 11.49], [1.183, 1.844, 6.626], [2.525, 9.423, 9.3], [8.974, 6.185, 10.608], [5.665, 3.095, 13.396], [5.341, 3.475, 5.528], [5.241, 9.761, 9.017], [8.837, 3.053, 12.963], [3.704, 10.429, 7.303], [3.813, 7.754, 7.756], [9.133, 9.567, 13.471], [0.727, 5.002, 10.735], [9.352, 4.511, 7.193], [2.787, 3.875, 5.89], [1.988, 6.463, 13.514], [4.206, 8.718, 5.41], [0.04, 4.693, 15.008], [10.287, 9.757, 9.039], [5.677, 7.339, 13.666], [9.462, 1.611, 12.62], [7.76, 8.311, 11.258], [7.197, 1.58, 5.25], [6.316, 6.185, 11.369], [3.238, 4.35, 8.989], [5.43, 4.712, 13.345], [8.646, 0.603, 7.243], [3.628, 3.789, 10.441], [1.56, 3.396, 6.837], [2.054, 3.38, 8.382], [3.97, 8.656, 9.084], [2.577, 6.336, 11.988], [1.776, 6.228, 10.589], [3.845, 2.285, 10.987], [0.945, 7.6, 10.238], [7.62, 7.162, 7.549], [9.89, 1.242, 5.007], [4.726, 0.668, 8.333], [7.53, 6.879, 10.552], [2.514, 1.642, 11.66], [8.622, 8.436, 7.546], [1.074, 9.188, 9.937], [7.058, 6.886, 9.016], [4.204, 1.486, 9.608], [5.016, 2.378, 12.079], [9.582, 4.357, 8.789], [0.354, 4.46, 6.558], [0.925, 10.057, 11.324], [4.675, 0.869, 5.073], [4.265, 4.461, 6.242], [0.09, 0.927, 16.191], [3.661, 10.243, 5.678], [2.68, 5.84, 9.297], [8.454, 5.859, 6.964], [1.039, 7.774, 13.526], [5.608, 1.663, 7.41], [4.851, 2.921, 18.051], [6.298, 7.531, 6.662], [2.252, 8.553, 19.95], [6.502, 1.408, 23.99], [10.159, 8.298, 20.273], [5.064, 1.407, 22.465], [6.147, 1.269, 17.89], [10.32, 4.903, 22.46], [6.177, 10.156, 22.178], [8.947, 4.901, 23.929], [3.651, 6.663, 21.985], [10.314, 1.407, 22.462], [9.464, 5.794, 18.088], [5.062, 8.408, 22.47], [3.649, 10.16, 21.982], [7.65, 10.156, 23.563], [8.909, 3.147, 21.977], [3.258, 6.787, 19.784], [7.652, 6.655, 23.563], [7.653, 3.152, 23.561], [10.229, 10.436, 18.476], [6.608, 0.052, 11.989], [3.691, 8.412, 23.942], [0.853, 4.83, 18.477], [8.46, 8.097, 15.407], [8.903, 6.657, 21.978], [3.463, 10.259, 19.77], [8.891, 9.948, 19.929], [1.25, 8.408, 23.99], [10.16, 4.915, 20.31], [2.4, 6.657, 23.567], [8.905, 3.22, 19.871], [6.186, 3.155, 22.169], [9.538, 1.374, 20.44], [4.882, 2.638, 14.726], [3.554, 3.136, 19.789], [0.936, 3.155, 22.17], [6.508, 4.903, 23.99], [1.132, 1.508, 17.94], [0.897, 5.242, 13.719], [6.431, 8.131, 16.748], [2.402, 3.155, 23.564], [7.366, 10.379, 18.718], [7.182, 0.904, 16.285], [0.929, 6.657, 22.177], [7.072, 5.279, 16.6], [0.927, 10.158, 22.176], [8.642, 6.628, 19.878], [2.398, 10.158, 23.566], [8.943, 8.407, 23.933], [9.054, 8.249, 17.969], [6.105, 8.525, 18.804], [3.693, 1.408, 23.939], [3.658, 3.154, 21.981], [6.236, 4.624, 18.486], [6.178, 6.658, 22.179], [1.256, 4.904, 23.99], [10.314, 8.408, 22.462], [5.069, 4.904, 22.466], [4.465, 5.132, 16.837], [6.999, 6.626, 18.621], [4.779, 8.474, 20.379], [8.899, 10.158, 21.976], [4.87, 4.849, 20.056], [4.778, 1.445, 20.33], [6.503, 8.406, 23.993], [2.242, 1.425, 19.764], [2.331, 4.926, 19.965], [1.25, 1.41, 23.991], [7.326, 2.814, 18.623], [0.804, 8.574, 18.384], [4.391, 7.325, 18.217], [3.696, 4.906, 23.935], [8.943, 1.402, 23.936], [1.654, 6.715, 18.262], [1.011, 4.318, 16.233], [5.364, 8.878, 11.97], [2.56, 1.455, 16.315], [8.236, 6.723, 16.788], [3.429, 3.541, 16.085], [9.638, 5.969, 15.482], [2.162, 10.076, 17.933], [8.932, 10.157, 16.36], [1.65, 0.23, 13.838], [2.306, 3.326, 18.104], [0.674, 8.882, 16.263], [3.094, 6.31, 14.665], [4.859, 10.206, 18.28], [7.546, 8.373, 20.296], [10.285, 3.005, 18.425], [4.636, 7.228, 15.957], [7.898, 5.887, 13.381], [3.472, 9.154, 15.528], [7.602, 4.822, 20.079], [8.675, 10.435, 11.719], [7.263, 2.864, 13.302], [1.967, 10.165, 15.654], [9.422, 7.414, 13.614], [3.475, 9.784, 12.237]]}, "structure_after_r2SCAN": {"cell_angstrom": [10.5, 10.5, 29.0], "elements": "Si O O Si Si Si Si O O Si Si O Si O O O O O O Si O O Si O O O O Si O Si O Si O O O O O O Si O O O Si O Si O Si Si O Si O Si Si O O Si O O O O O O O Si O Si O O O O O O O O O Hf Hf Hf O O O Hf O Hf O Hf O Hf Hf Hf O O O Hf O O Hf Hf O O Hf Hf O O O Hf O O Hf O O Hf O O O O O Hf Hf O O Hf O O Hf O O Hf Hf O O O O O O O O O O O Hf O O O O O Ce O Nb Ce O O Ce O O O O O O O Ce O O O Ce O Nb Ce O", "tags": "0001100000110101011101100110010111110111010011111000110111100100101010101212122222122221221121121121212111221112112121221122122221112112112111221111111111111111111111111", "positions_angstrom": [[0.76, 0.581, 5.701], [4.452, 4.374, 7.866], [8.65, 3.185, 6.59], [2.102, 0.223, 12.222], [9.645, 4.753, 10.369], [4.683, 7.5, 6.4], [5.706, 1.906, 5.793], [0.191, 9.733, 6.407], [2.17, 0.05, 5.048], [8.631, 1.666, 6.0], [6.305, 5.823, 12.929], [4.439, 7.84, 10.406], [9.533, 9.768, 7.55], [9.524, 3.413, 14.179], [4.379, 6.017, 5.787], [8.958, 3.756, 11.422], [1.183, 1.844, 6.626], [2.55, 9.373, 9.29], [8.926, 6.19, 10.604], [5.653, 2.923, 13.359], [5.341, 3.475, 5.528], [5.266, 9.767, 8.994], [8.792, 2.916, 12.832], [3.704, 10.429, 7.303], [3.813, 7.754, 7.756], [9.258, 9.38, 13.269], [0.685, 5.003, 10.721], [9.352, 4.511, 7.193], [2.787, 3.875, 5.89], [1.994, 6.219, 13.452], [4.206, 8.718, 5.41], [-0.036, 4.53, 14.859], [10.302, 9.717, 9.016], [5.569, 7.14, 13.57], [9.449, 1.512, 12.399], [7.529, 8.238, 11.207], [7.197, 1.58, 5.25], [6.278, 5.925, 11.285], [3.238, 4.352, 8.978], [5.438, 4.54, 13.357], [8.646, 0.603, 7.243], [3.642, 3.797, 10.425], [1.56, 3.396, 6.837], [2.054, 3.38, 8.382], [4.016, 8.637, 9.1], [2.619, 6.181, 11.938], [1.769, 6.192, 10.566], [3.791, 2.278, 10.954], [0.945, 7.587, 10.282], [7.62, 7.162, 7.549], [9.89, 1.242, 5.007], [4.726, 0.668, 8.333], [7.42, 6.78, 10.532], [2.415, 1.716, 11.614], [8.622, 8.436, 7.546], [1.098, 9.16, 9.914], [7.018, 6.822, 8.98], [4.146, 1.473, 9.582], [4.973, 2.274, 12.026], [9.582, 4.357, 8.789], [0.354, 4.46, 6.558], [0.91, 10.063, 11.256], [4.675, 0.869, 5.073], [4.265, 4.461, 6.242], [0.014, 0.69, 15.991], [3.661, 10.243, 5.678], [2.649, 5.837, 9.253], [8.454, 5.859, 6.964], [1.191, 7.614, 13.537], [5.608, 1.663, 7.41], [4.699, 2.668, 17.83], [6.298, 7.531, 6.662], [2.117, 8.33, 19.723], [6.35, 1.175, 23.751], [10.013, 8.054, 20.015], [4.912, 1.174, 22.225], [6.006, 1.044, 17.621], [10.168, 4.669, 22.221], [6.025, 9.922, 21.938], [8.795, 4.668, 23.689], [3.499, 6.429, 21.746], [10.162, 1.173, 22.222], [9.371, 5.685, 17.901], [4.91, 8.175, 22.231], [3.497, 9.927, 21.743], [7.498, 9.922, 23.323], [8.757, 2.913, 21.738], [3.132, 6.563, 19.568], [7.5, 6.421, 23.323], [7.501, 2.918, 23.321], [10.148, 10.212, 18.271], [6.631, -0.012, 12.091], [3.539, 8.179, 23.703], [0.724, 4.635, 18.311], [8.358, 7.923, 15.166], [8.751, 6.423, 21.739], [3.34, 10.026, 19.538], [8.765, 9.729, 19.686], [1.098, 8.174, 23.75], [10.0, 4.671, 20.076], [2.248, 6.423, 23.328], [8.748, 2.98, 19.624], [6.034, 2.922, 21.93], [9.402, 1.148, 20.185], [4.881, 2.417, 14.675], [3.422, 2.908, 19.578], [0.784, 2.921, 21.93], [6.356, 4.669, 23.751], [1.002, 1.313, 17.73], [0.762, 5.118, 13.542], [6.358, 7.924, 16.525], [2.25, 2.921, 23.324], [7.242, 10.194, 18.475], [7.039, 0.638, 16.016], [0.777, 6.423, 21.937], [7.029, 5.065, 16.349], [0.775, 9.924, 21.937], [8.467, 6.386, 19.674], [2.246, 9.924, 23.327], [8.791, 8.173, 23.694], [8.876, 8.118, 17.723], [5.994, 8.332, 18.583], [3.541, 1.174, 23.699], [3.506, 2.92, 21.742], [6.09, 4.392, 18.229], [6.026, 6.424, 21.94], [1.104, 4.671, 23.75], [10.162, 8.174, 22.223], [4.917, 4.671, 22.226], [4.456, 4.918, 16.77], [6.848, 6.408, 18.383], [4.646, 8.244, 20.138], [8.747, 9.924, 21.736], [4.724, 4.634, 19.801], [4.64, 1.211, 20.092], [6.351, 8.172, 23.753], [2.118, 1.186, 19.517], [2.18, 4.716, 19.789], [1.098, 1.177, 23.752], [7.194, 2.585, 18.334], [0.678, 8.33, 18.169], [4.249, 7.168, 17.982], [3.544, 4.672, 23.695], [8.791, 1.168, 23.696], [1.571, 6.486, 18.028], [0.95, 4.115, 16.042], [5.314, 8.88, 12.095], [2.487, 1.247, 16.158], [8.105, 6.554, 16.578], [3.324, 3.346, 15.934], [9.597, 5.815, 15.35], [2.055, 9.821, 17.675], [8.805, 9.948, 16.173], [1.61, 0.176, 13.74], [2.177, 3.138, 17.914], [0.545, 8.645, 16.047], [3.042, 5.808, 14.591], [4.738, 9.985, 18.042], [7.411, 8.162, 20.058], [10.146, 2.81, 18.178], [4.537, 6.972, 15.819], [7.868, 5.816, 13.281], [3.366, 8.884, 15.25], [7.45, 4.582, 19.826], [8.647, 10.297, 11.593], [7.241, 2.683, 13.197], [1.882, 9.926, 15.51], [9.524, 7.252, 13.52], [3.471, 9.897, 12.065]]}, "run_times": ["melt and quench of 2 cells with the learned potential PET-MAD, 64 runs (169 atoms): 2,095 to 5,695 s each on 4 vCPUs (AMD EPYC, Intel Xeon).", "r²SCAN relaxation, 127 runs (169 atoms): 546 to 6,864 s each on 16 vCPUs (AMD EPYC, Intel Xeon).", "HSE06 single point, 4 runs (169 atoms): 672 to 1,962 s each on 16 vCPUs (AMD EPYC, Intel Xeon).", "r²SCAN relaxation, with no result as it passed its time limit: 21,604 s on 16 vCPUs (Intel Xeon)."]}